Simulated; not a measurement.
{"formula": "Pb2PuCl8", "space_group": "C2/m", "property": "refractive index and optical absorption", "method": {"name": "r²SCAN+rVV10 by independent particles, moved to HSE06's gap, without excitons, local fields, phonons or spin–orbit coupling", "program": "dft", "known_error": "We have no test on magnets, and in our tests on 54 other crystals with direct gaps over 1.2 eV, it missed the refractive index measured below the gap by 3% on average."}, "notes": ["Spin–orbit coupling, which is left out, splits a partly filled f shell, and may change the gap and this spectrum markedly.", "The onsets share the error of HSE06's gap. We have no test on such magnets, and in our tests on four magnetic dioxides of actinides HSE06 missed the measured gap by 0.3 eV on average.", "Coordinates of k are in the reciprocal axes of the conventional cell.", "The remaining notes are on the crystal's structure and ground state.", "A partly filled 5f shell has several states in r²SCAN, and a calculation can end in one that is up to 0.1 eV per atom above the lowest, with another gap and another ranking of the magnetic orders.", "r²SCAN puts the filled 5f levels of plutonium too high and the empty ones too low, so the real gap may be much wider than r²SCAN's, as it was by 1.5 to 2 eV in our tests of three dioxides.", "r²SCAN+rVV10 can choose the wrong magnetic order, or give one to a crystal that really has none."], "caution": "The crystal's structure or ground state is in some doubt; see the notes after the results.", "structure": {"cell": {"a": 12.194, "b": 9.103, "c": 6.057, "beta": 108.24}, "sites": [["Pb", "4i", 0.3487, 0, 0.6041], ["Pu", "2a", 0, 0, 0], ["Cl", "4i", 0.1259, 0, 0.7368], ["Cl", "4i", 0.4147, 0, 0.1973], ["Cl", "8j", 0.1496, 0.1926, 0.2467]], "relaxed_in": "r²SCAN+rVV10", "starting_structure": "a calculated one from the Alexandria database"}, "values": {"refractive_index_at_long_wavelengths": 2.01, "electronic_permittivity": 4.04, "refractive_index_at_589_nm": 2.11, "refractive_index_at_589_nm_by_polarisation": {"along b": 2.05, "at 35° from c": 2.07, "at 17° from a": 2.22}, "birefringence_at_long_wavelengths": 0.127, "birefringence_at_589_nm": 0.178, "abbe_number": null, "onset_of_direct_absorption_at_1_per_μm_eV": 2.3, "onset_above_band_gap_eV": 0.04, "onset_of_direct_absorption_at_10_per_μm_eV": 3.53, "direct_absorption_at_589_nm_per_μm": 0, "efficiency_of_an_ideal_solar_cell_0.5_μm_thick_by_direct_absorption_percent": 13.2}, "ground_state": {"method": "r²SCAN+rVV10", "program": "dft", "energy_above_hull_meV_per_atom": 49, "magnetic_order": "ferromagnetic", "kind_of_order_is_decided_in_this_method": false}, "notes_on_the_results": {"notes": ["Every transition is moved up by 1.16 eV, which makes the least direct gap 2.26 eV, as in HSE06. That is also its band gap.", "The transition across r²SCAN+rVV10's least direct gap, at a point near k = (0.33, 0.44, 0.12), is forbidden or nearly so: its Kane energy 2|p|²/m is under 0.01 eV. No transition at that point up to 3.0 eV higher has a mean Kane energy of 1 eV.", "Some polarisation reaches 1 per μm at 2.27 eV, and at 2.70 eV all of them do, a spread of 0.44 eV. The first polarisation lies at 18° from a and the last at 37° from c, 89° apart. In between, the strongest absorption falls back to 0.44 per μm, at 2.46 eV.", "Up to 9 eV, the mean ε₂, smoothed by 0.1 eV, has peaks of 1.3 at 3.6 eV and 6.0 at 7.1 eV.", "The mean index rises by 0.1367 from 656 to 486 nm, for an Abbe number of 8.2, which doesn't count, since the crystal absorbs at or near those wavelengths.", "The mean indices, the absorption, its onsets and the efficiency are from n and k averaged over the three principal polarisations, whose permittivities are the eigenvalues of the complex tensor. The electronic permittivity is the mean of those eigenvalues in the static limit, and so needn't be the mean index squared.", "Sunlight (AM1.5G) offers 9.6 mA/cm² above the band gap of 2.26 eV, of which a film 500 nm thick on a mirror, with no reflection at its front, absorbs 7.3. With only the radiative loss of a perfect absorber with that gap, a film's efficiency would be 13.2%. That is as uncertain as the absorption near the edge.", "The shift exceeds the gap that it corrects, so the strength of the absorption near the edge is uncertain. Where that absorption is strong, the index is uncertain too, even at long wavelengths. A first run for the spectrum, which isn't listed, settled in another electronic state. It was repeated from the ground state's saved density, and its time includes finding that density again. That density is from an SCF without the optical output, with a smearing of 0.05 eV, starting moments of up to 3.83 μB (the ground state's reach 3.83) and the setting mixing: {negative_modes: turned}. The listed iterations are the optical run's alone. In a magnet one shift for all transitions is crude, and those within an ion's own shell, which colour many such crystals, are missing. With Pb and Pu, spin–orbit coupling could lower the edge by anything from almost nothing to about 1.2 eV, and no value from this spectrum is corrected for that. If p, d or f levels of Pb and Pu form a band edge, spin–orbit coupling mixes them, which can brighten a weak or forbidden transition, though not one that parity forbids, and can shrink the spread between polarisations. r²SCAN+rVV10 misplaces the f levels of Pu, so the transitions from or to them are unreliable.", "The remaining notes are on the crystal's structure and ground state.", "The ground state's moments on plutonium are the spins alone, without the orbital moments that spin–orbit coupling brings. The real moments on plutonium, and their order, may be quite different, or they may vanish.", "The magnetic order is undecided, since the lowest states are too close to rank with confidence.", "The magnetic order is in doubt, since the runs that ranked the orders may have filled the orbitals differently."]}, "run_times": {"this_property": ["HSE06 single point with band energies, 2 runs (11 atoms, 30 k-points, bands at 8 k-points, spin-polarised): 6.5 to 32 min each on 16 vCPUs (Intel Xeon).", "PBEsol+U single point, 2 runs (11 atoms, 9 k-points, spin-polarised): 15 to 23 s each on 4 vCPUs (Intel Xeon).", "PBEsol+U search for the lowest filling of the orbitals (11 atoms, 9 k-points, spin-polarised, light settings): 48 s on 4 vCPUs (Intel Xeon).", "r²SCAN+rVV10 single point with independent-particle optics, 2 runs (11 atoms, 126 k-points, spin-polarised): 97 s (1 k-point for the optics, 30 empty bands) and 5.8 min (69 empty bands, k·p interpolation between the k-points) on 16 vCPUs (Intel Xeon).", "Together these used 12 vCPU-hours."]}}